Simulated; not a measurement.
{"formula": "Eu(OH)3", "space_group": "P6_3/m", "property": "effective masses", "method": {"name": "r²SCAN without spin–orbit coupling or phonons, as the bare bands' conductivity masses, averaged over each edge's carriers at 300 K", "program": "The DFT code and BoltzTraP2 26.3.1"}, "notes": ["A carrier's mass is the harmonic mean over directions.", "The distance to the next band is the least at one k-point, among the states within 0.1 eV of the edge.", "The masses are averaged over magnetic domains.", "A density-of-states mass is that of one band with both spins which would hold as many carriers.", "Spin–orbit coupling on its heavy atoms can change the masses markedly.", "The moments are held in their order, which a real crystal may have lost at 300 K. Another order, even of nearly the same energy, can halve or double a heavy mass.", "Coordinates of k are in the reciprocal axes of the conventional cell.", "The remaining notes are on the crystal's structure and ground state.", "r²SCAN puts Eu's filled 4f levels too high, which narrows the gap of a compound of divalent Eu or closes it, and its volume can be 5% too small. It also binds trivalent Eu too weakly, by about 0.6 eV for each Eu atom beyond its usual error, in our test against measurement.", "Beside the open 4f shell of trivalent Ce, Eu or Yb, the gap in r²SCAN usually opens at the 4f levels, and was 4 to 8 times too narrow in our tests on five oxides.", "r²SCAN can choose the wrong magnetic order, or give one to a crystal that really has none."], "caution": "Some of these results are doubtful; see the notes after them.", "structure": {"cell": {"a": 6.36, "c": 3.643}, "sites": [["Eu", "2c", "1/3", "2/3", 0.25], ["O", "6h", 0.3935, 0.0833, 0.25], ["H", "6h", 0.2762, 0.137, 0.25]], "relaxed_in": "r²SCAN", "starting_structure": "a calculated one from the Alexandria database"}, "values": {"electron_mass_mₑ": 29, "electron_masses_by_direction_mₑ": {"in the ab plane": 29, "along c": 31}, "electron_density_of_states_mass_mₑ": 20, "effective_density_of_conduction_states_at_300_K_per_cm3": 2.3e+21, "conduction_bottom_at": "M", "distance_to_the_next_conduction_band_of_its_spin_eV": 0.0, "distance_to_the_conduction_bottom_of_the_other_spin_eV": 3.73, "hole_mass_mₑ": 4.2, "hole_masses_by_direction_mₑ": {"in the ab plane": 6.3, "along c": 2.5}, "hole_density_of_states_mass_mₑ": 4.7, "effective_density_of_valence_states_at_300_K_per_cm3": 2.5e+20, "valence_top_at": "near k = (0.5, 0, 0.22)", "distance_to_the_next_valence_band_of_its_spin_eV": 0.01, "distance_to_the_valence_top_of_the_other_spin_eV": 0.21}, "ground_state": {"method": "r²SCAN", "program": "dft", "energy_above_hull_meV_per_atom": 0, "magnetic_order": "ferromagnetic", "kind_of_order_is_decided_in_this_method": false}, "notes_on_the_results": {"notes": ["The conduction band comes within 0.02 eV of its bottom at a point near k = (0.5, 0, 0.22) too.", "HSE06 puts the valence top at Γ, so the holes' masses may differ from these.", "The gap of these bands, 0.44 eV, is well under HSE06's, 3.29, so their edges may be other states than the real ones, or have other shapes.", "The remaining notes are on the crystal's structure and ground state.", "Learned potentials relaxed some other structures of this formula and put them higher, and DFT didn't calculate them, so one may still be lower.", "Its Eu has a moment of about 6 μB, which marks it as trivalent, or nearly so. The real trivalent ion has no moment in its ground state, since its orbital moment, which is left out here, cancels its spin. r²SCAN also puts its one empty majority-spin 4f level at or just above the Fermi level, which closes any real gap or makes it far too narrow.", "The magnetic order is undecided, since the lowest states are too close to rank with confidence.", "A distortion to a lower symmetry strains the crystal by up to 0.5% and shifts atoms by up to 0.04 Å, which is averaged out in the structure that is given."], "on_the_method": {"known_error": "We have no test on magnets or on bands as narrow as its electrons' and holes', whose masses depend strongly on the functional, and whose real carriers often hop as small polarons."}}, "run_times": {"this_property": ["r²SCAN single point with band energies, 5 runs (14 atoms, 288 k-points, spin-polarised): from 12 s (bands at 120 k-points) to 27 s (bands at 290 k-points) on 16 vCPUs, summing to 89 s.", "BoltzTraP2, band interpolation and Boltzmann transport (14 atoms, 10 bands, 467 irreducible k-points): 10 s on 4 vCPUs (Intel Xeon).", "Together these used 24 vCPU-minutes."]}}